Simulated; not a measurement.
{"formula": "Li2TaO3", "space_group": "C2/m", "property": "band gap", "method": {"name": "HSE06, without phonons or spin–orbit coupling, but for the values that name the coupling", "program": "dft", "known_error": "In our tests on 150 semiconductors to which it gave 1 to 4 eV, HSE06 missed the measured gap by 0.3 eV on average, and was up to about 1 eV too narrow in ionic ones."}, "notes": ["HSE06's band edges were sought on its k-mesh, at points where the ground state's bands lie at or near their edges, and where its own levels pointed to a narrower gap. So a place that symmetry doesn't fix is usually taken from those bands, and is only rough.", "The change that spin–orbit coupling makes to the gap is from HSE06 made self-consistent with it.", "Coordinates of k are in the reciprocal axes of the conventional cell."], "values": {"band_gap_eV": 1.47, "gap_type": "indirect", "valence_top_at": "zone-boundary point k = (0, 0, 0.5)", "conduction_bottom_at": "zone-boundary point k = (0.5, 0.5, −0.5)", "least_direct_gap_eV": 2.04, "least_direct_gap_at": "near k = (0.4, 0.47, −0.6)", "band_gap_with_spin_orbit_eV": 1.46, "least_direct_gap_with_spin_orbit_eV": 2.03}, "structure": {"cell": {"a": 5.231, "b": 8.78, "c": 5.247, "beta": 108.02}, "sites": [["Li", "2a", 0, 0, 0], ["Li", "2d", 0, 0.5, 0.5], ["Li", "4g", 0, 0.3443, 0], ["Ta", "4h", 0, 0.15, 0.5], ["O", "4i", 0.2545, 0, 0.765], ["O", "8j", 0.2365, 0.1743, 0.274]], "relaxed_in": "r²SCAN", "starting_structure": "a calculated one from the Alexandria database"}, "ground_state": {"method": "r²SCAN", "program": "dft", "energy_above_hull_meV_per_atom": 103, "band_gap_eV": 0.68, "band_gap_with_spin_orbit_eV": 0.68, "magnetic_order": "none"}, "run_times": {"this_property": ["HSE06 single point with band energies, 2 runs (12 atoms): 17 s (135 k-points, bands at 5 k-points) and 19 s (36 k-points, bands at 2 k-points) on 16 vCPUs.", "HSE06+SOC single point with band energies (12 atoms, 36 k-points, bands at 2 k-points): 54 s on 16 vCPUs (AMD EPYC).", "Together these used 24 vCPU-minutes."]}}